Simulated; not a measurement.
{"formula": "TiPt6Cu3", "space_group": "P2_1/m", "property": "orbital make-up of the electronic states", "method": {"name": "r²SCAN, with Löwdin's projections of the states", "program": "our DFT code", "known_error": "In our tests on 61 crystals, our DFT code and VASP agreed within 0.05 eV on a centre and 1 point on a share nine times in ten, but another choice of orbitals often changes a share by 10 to 60% of itself, and typically moves a centre by 0.1 eV, or by 0.3 for an early metal's d and 0.7 for a metal's p."}, "notes": ["Our DFT code projects the states on free atoms' orbitals, made orthogonal by Löwdin's method, and our own script averages over energy, so counts and shares are approximate.", "A shell's centre is the mean energy of the middle 80% of its filled states, over all its element's atoms, and its marks are the means around their 10% and 90% points. Its count includes its share of the bonds, so a formally empty shell has one too.", "Energies are from the Fermi level, and states are counted down to −12 eV, or −17 for Ti 3d. A shell may have gaps between its marks, so its centre is a mean and needn't be a level. Weight in a distant band can pull a mark far out, and the centre too.", "Densities of states are of both spins, and are converged to about 5%, except beside narrow peaks and in dips. Those at the Fermi level are averaged over about 0.1 eV, so beside a steep edge they take in its tail.", "The rest of the states lies in shells that aren't named, such as most elements' outer s, or in no orbital, as between the atoms. Most metals' empty p shells aren't projected on, so their neighbours' counts and shares take in part of that weight.", "These states are calculated without spin–orbit coupling, which would split Pt 5d."], "structure": {"cell": {"a": 8.347, "b": 3.9, "c": 8.748, "beta": 93.4}, "sites": [["Ti", "2e", 0.0643, 0.25, 0.3827], ["Pt", "2e", 0.1462, 0.25, 0.6957], ["Pt", "2e", 0.3662, 0.25, 0.3085], ["Pt", "2e", 0.5439, 0.25, 0.8995], ["Pt", "2e", 0.7478, 0.25, 0.492], ["Pt", "2e", 0.8443, 0.25, 0.793], ["Pt", "2e", 0.9445, 0.25, 0.0981], ["Cu", "2e", 0.2542, 0.25, 0.0013], ["Cu", "2e", 0.4465, 0.25, 0.6045], ["Cu", "2e", 0.6526, 0.25, 0.1937]], "relaxed_in": "r²SCAN", "starting_structure": "a calculated one from the Alexandria database"}, "values": {"filled_shells": {"Ti 3d": {"electrons_per_atom": 2.7, "centre_eV": -3.1, "lower_mark_eV": -6.0, "upper_mark_eV": -0.7}, "Pt 5d": {"electrons_per_atom": 9.0, "centre_eV": -3.51, "lower_mark_eV": -5.9, "upper_mark_eV": -1.0}, "Cu 3d": {"electrons_per_atom": 9.7, "centre_eV": -2.36, "lower_mark_eV": -4.2, "upper_mark_eV": -1.1}}, "states_at_the_fermi_level_per_eV_per_atom": 0.53, "mean_states_per_eV_per_atom_in_ranges_from_the_fermi_level": {"−1.5 to 0 eV": 1.17, "−0.3 to 0 eV": 0.62, "0 to 0.3 eV": 0.48, "0 to 1.5 eV": 0.48}, "shares_at_the_fermi_level_percent": {"Pt 5d": 61, "Cu 3d": 13, "Ti 3d": 8, "the rest": 18}, "states_at_the_fermi_level_per_eV_per_atom_of_its_element": {"Ti 3d": 0.42, "Pt 5d": 0.54, "Cu 3d": 0.23}}, "ground_state": {"method": "r²SCAN", "program": "our DFT code", "energy_above_hull_meV_per_atom": 39, "magnetic_order": "none"}, "notes_on_the_results": {"notes": ["Within 1.5 eV of the Fermi level the density of states, per eV and atom and averaged over about 0.1 eV, is highest (1.84) at −1.40 eV. Within 1.5 eV of the Fermi level it is lowest (0.39) at +0.50 eV."]}, "run_times": {"this_property": ["Our DFT code, r²SCAN single point with density of states (20 atoms, 180 k-points, 1,088-point k-mesh for the density of states): 91 s on 16 vCPUs (AMD EPYC)."]}}